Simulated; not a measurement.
{"formula": "Cs2KTmF6", "space_group": "Fm-3m", "property": "relaxed structure and formation energy", "method": {"name": "r²SCAN", "program": "our DFT code", "known_error": "On compounds of trivalent lanthanides with 4f in the core in our tests, it missed measured volumes by 1.5% and five formation enthalpies by 0.1 eV per atom on average. Its competing phases and elements may have used any of our builds. Put on one zero, their energies agreed within 0.13 meV per atom in nine of ten, but about one magnetic run in fifty ended in another state."}, "notes": ["A learned potential took the relaxation's first steps, and DFT finished it. No distortion of lower symmetry was looked for, except any that an order of spins or orbitals brings, so the crystal may be unstable against one.", "The hull is built from a list of measured and predicted phases of these elements, in the same method. Most of those were relaxed by a learned potential and then loosely by DFT, which in a few left the potential's cell as it was.", "The formation energy is relative to bcc Cs, bcc K, hcp Tm (taken without spin, though weak 5d moments would lower that metal by about 25 meV per atom in r²SCAN with 4f frozen) and F₂ molecules.", "Our list of phases has no other structure of this formula, so none was compared.", "Tm is calculated as trivalent, with its 4f electrons held in the core, so their moment and levels are left out. Its PAW file is pslibrary's, regenerated with an added f projector that was set by agreement with VASP.", "Holding 4f in the core leaves false steps in formation energy from one lanthanide to the next. The energy above the hull mostly cancels these steps. A frozen 4f shell overstates the lanthanides' contraction. In our r²SCAN tests against measured cells, insulators' volumes were typically 2% too large with Pr or Nd and 1 to 2% too small with Dy to Tm, against 0.5% too large with Y, La or Lu. Tm's empty 4f level may really lie below the conduction band, and narrow the gap.", "The gap in r²SCAN is usually too narrow, unless a real 4f level lies inside it."], "structure": {"cell": {"a": 9.361}, "sites": [["Cs", "8c", 0.25, 0.25, 0.25], ["K", "4a", 0, 0, 0], ["Tm", "4b", 0.5, 0.5, 0.5], ["F", "24e", 0.273, 0, 0]], "relaxed_in": "r²SCAN", "before_relaxation": {"source": "a guess, made by putting other elements into another crystal's structure, and relaxing or resizing it with learned potentials", "space_group": "Fm-3m", "cell": {"a": 9.426}, "sites": [["Cs", "8c", 0.25, 0.25, 0.25], ["K", "4a", 0, 0, 0], ["Tm", "4b", 0.5, 0.5, 0.5], ["F", "24e", 0.2748, 0, 0]]}}, "values": {"formation_energy_eV_per_atom": -3.644, "energy_above_hull_meV_per_atom": 0, "band_gap_eV": 7.62, "gap_is_direct": true, "least_direct_gap_eV": 7.62, "density_g_per_cm3": 4.76, "volume_Å3_per_atom": 20.51, "magnetic_order_without_4f_moments": "none", "dimensions_of_bonding": 3, "is_polar": false, "nearest_neighbours_Å": {"Tm–F": 2.12, "K–F": 2.56, "Cs–F": 3.32}, "neighbours": {"Cs": "12 F at 3.32 Å [CsF₁₂ cuboctahedron]", "K": "6 F at 2.56 Å [KF₆ octahedron]", "Tm": "6 F at 2.12 Å [TmF₆ octahedron]", "F": "1 Tm at 2.12 Å, 1 K at 2.56 Å and 4 Cs at 3.32 Å"}, "lowest_mixture_of_other_formulas": [{"formula": "Cs3TmF6", "space_group": "P-1", "share_of_atoms": 0.667, "formation_energy_eV_per_atom": -3.606, "structure_is_from": "Alexandria"}, {"formula": "K2TmF5", "space_group": "Pnma", "share_of_atoms": 0.267, "formation_energy_eV_per_atom": -3.814, "structure_is_from": "the Materials Project"}, {"formula": "KF", "space_group": "Fm-3m", "share_of_atoms": 0.067, "formation_energy_eV_per_atom": -2.929, "structure_is_from": "the Materials Project"}], "energy_above_that_mixture_meV_per_atom": -28}, "notes_on_the_results": {"notes": ["The relaxed crystal is itself among the listed phases, one built by analogy with a form of Cs₂KYF₆.", "No moments survive from a start with parallel spins.", "The band gap is direct, at Γ."]}, "run_times": {"relaxation_and_ground_state": ["The learned potential PET-OMat, first guess at the structure, which DFT may not use (10 atoms): 7 s on 4 vCPUs (AMD EPYC).", "Our DFT code, r²SCAN single point, 2 runs (10 atoms): 9 s (4×4×4 k-mesh, spin-polarised) and 13 s (6×6×6 k-mesh) on 4 vCPUs (Intel Xeon).", "Our DFT code, r²SCAN relaxation (10 atoms, 4×4×4 k-mesh, 6 steps): 15 s on 4 vCPUs (Intel Xeon).", "Our DFT code, r²SCAN single point with band energies, 2 runs (10 atoms, 4×4×4 k-mesh): 10 s (bands at 32 k-points) and 10 s (bands at 2 k-points) on 4 vCPUs (Intel Xeon).", "Together these used 4.3 vCPU-minutes."]}}